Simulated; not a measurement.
{"subject": "Segregation of C to the coincidence interface of Rh(111) with N-terminated TiN(111)", "series": ["Guests at the coincidence interface of Rh(111) with N-terminated TiN(111), in which the guest changes", "C at the interfaces of Rh (fcc), in which the other material or the faces that meet changes"], "method": "Plane-wave PAW r²SCAN, at a cutoff of 510 eV, with no spin–orbit coupling, zero-point energy or entropy. The periodic cell has 187 sites and one guest for every 1.00 nm² of the interface, 10.7 Å from its images. Its size is fixed, and its second interface, whose atoms are held, is 12.7 Å away across the Rh. The learned potential PET-MAD proposed forms at the interface from 72 starts. r²SCAN relaxed 7 of those forms, mostly the likeliest to be lowest. The perfect crystal, in a cell of 108 sites, was searched likewise. The starts had the guest both on sites and in holes, and an atom that it replaces goes to the perfect crystal. A guest beside a vacancy wasn't tried, and a large one may lie lower there. Nor was it tried on the sites of the TiN or inside that, where it may lie lower. Relaxations ran to 0.015 eV/Å, looser than the program's default, on 4 k-points with a Gaussian smearing of 0.25 eV. Each energy is a single point on 25 k-points, at a smearing of 0.15 eV, with a search for lower electronic states, extrapolated to no smearing. In those the program solves a few k-points and interpolates to the rest, which isn't its default, and the search's trials take a coarser mesh. The other cells' meshes are about as dense. The other methods are such single points on r²SCAN's lowest structures, scaled to their own volume of Rh: PBEsol (480 eV, lengths × 0.9943) and RPBE (480 eV, lengths × 1.0142). Neighbours are an element's atoms up to 1.25 times as far as its nearest. A segregation energy is a form's energy less that of the guest's lowest form in the perfect crystal, so a negative one means that the interface binds it. Whether the guest would dissolve or precipitate isn't tested.", "known_errors": "In our tests on 6 cases at interfaces, twice the area moved the lowest segregation energy by 0.04 eV on average (8% of the mean size, and at most 0.11 eV), and the change in the work of separation by 0.07 eV on average (8% of the mean size, and at most 0.18 eV). Harder searches on other potentials found a form over 0.05 eV lower, in the bulk or at the interface, in none of 20 random cases, and on the faces in 4 of 20. None of those tests had a compound wire or SiO2. ", "lab_check": "Too few measurements could be compared to pass or fail our segregation energies at interfaces. Against the only one, a loosely measured enthalpy at Al's interface with Al₂O₃, r²SCAN bound the guest too weakly, by 57% of the measured size.", "clean_interface": {"method": "r²SCAN", "surface_cells_of_wire_and_partner": [16, 13], "angle_between_their_shortest_lattice_vectors_deg": 13.9, "wire_strain_percent": 0, "partner_principal_strains_percent": [-0.4, -0.4], "wire_thickness_A": 12.7, "partner_thickness_A": 8.9, "wire_atoms_in_a_full_layer": 16, "wire_atoms_added_at_the_interface": 0, "wires_outer_layers": [{"atoms": 16, "spacing_from_the_partners_first_layer_A": 1.83}], "pairs_across_the_interface": {"Rh-N": {"shortest_A": 1.98, "within_2.56_A": {"pairs_per_nm2": 19.0, "mean_A": 2.12}}, "Rh-Ti": {"shortest_A": 2.86, "within_3.62_A": {"pairs_per_nm2": 33.0, "mean_A": 3.22}}}, "work_of_separation_J_m2": 2.13, "work_of_parting_one_layer_within_the_wire_J_m2": 4.41, "found_by": "learned potentials' searches over translations and the number of the wire's atoms, with the lowest forms relaxed in r²SCAN. The orientation and termination were chosen, and the interface was kept sharp."}, "in_the_perfect_crystal": [{"form": "interstitial", "r²SCAN": {"nearest_site_of_the_clean_cell_A": 1.9, "guest_to_neighbours_A": {"Rh": [2.0, 2.0, 2.0, 2.0, 2.0, 2.0]}, "guest_Voronoi_volume_A3": 8.0, "largest_move_of_the_host_A": 0.1, "guest_Bader_charge_e": -0.59}}, {"form": "off its site, with one Rh site left empty 1.9 Å away", "r²SCAN": {"site_without_the_guest": {"neighbours": "12 Rh at a mean 2.69 Å", "Voronoi_volume_A3": 13.7}, "guest_off_that_site_A": 1.86, "guest_to_neighbours_A": {"Rh": [1.96, 1.96, 1.96, 1.96, 2.0]}, "guest_Voronoi_volume_A3": 10.8, "largest_move_of_the_host_A": 0.08, "guest_Bader_charge_e": -0.52, "above_the_lowest_eV": 1.32}}], "at_the_interface": [{"form": "interstitial, 2.0 Å from the plane", "such_places_per_nm2": 3.0, "r²SCAN": {"nearest_site_of_the_clean_cell_A": 1.81, "guest_to_neighbours_A": {"Rh": [1.97, 2.0, 2.0, 2.01, 2.01, 2.01]}, "guest_Voronoi_volume_A3": 8.0, "largest_move_of_the_host_A": 0.19, "guest_Bader_charge_e": -0.57, "segregation_energy_eV": -0.14}}, {"form": "off its site, 2.0 Å from the plane, with one Rh site left empty 1.8 Å away", "such_places_per_nm2": 3.0, "r²SCAN": {"site_without_the_guest": {"neighbours": "1 N at a mean 2.14 Å and 9 Rh at a mean 2.68 Å", "Voronoi_volume_A3": 13.0}, "guest_off_that_site_A": 1.79, "guest_to_neighbours_A": {"Rh": [1.95, 1.95, 1.97, 1.98, 1.99]}, "guest_Voronoi_volume_A3": 10.5, "largest_move_of_the_host_A": 0.21, "guest_Bader_charge_e": -0.52, "segregation_energy_eV": -0.1}}, {"form": "interstitial, 2.0 Å from the plane", "such_places_per_nm2": 3.0, "r²SCAN": {"nearest_site_of_the_clean_cell_A": 1.84, "guest_to_neighbours_A": {"Rh": [1.97, 1.98, 1.99, 2.0, 2.01, 2.03]}, "guest_Voronoi_volume_A3": 8.0, "largest_move_of_the_host_A": 0.14, "guest_Bader_charge_e": -0.59, "segregation_energy_eV": -0.09}}, {"form": "interstitial, 2.0 Å from the plane", "such_places_per_nm2": 3.0, "r²SCAN": {"nearest_site_of_the_clean_cell_A": 1.84, "guest_to_neighbours_A": {"Rh": [1.98, 1.99, 2.01, 2.01, 2.02, 2.03]}, "guest_Voronoi_volume_A3": 8.1, "largest_move_of_the_host_A": 0.15, "guest_Bader_charge_e": -0.59, "segregation_energy_eV": -0.08}}, {"form": "interstitial, 2.0 Å from the plane", "such_places_per_nm2": 3.0, "r²SCAN": {"nearest_site_of_the_clean_cell_A": 1.87, "guest_to_neighbours_A": {"Rh": [1.98, 1.98, 1.99, 1.99, 2.0, 2.01]}, "guest_Voronoi_volume_A3": 7.9, "largest_move_of_the_host_A": 0.11, "guest_Bader_charge_e": -0.59, "segregation_energy_eV": -0.07}}, {"form": "interstitial, 2.0 Å from the plane", "such_places_per_nm2": 1.0, "r²SCAN": {"nearest_site_of_the_clean_cell_A": 1.88, "guest_to_neighbours_A": {"Rh": [2.0, 2.0, 2.0, 2.0, 2.0, 2.0]}, "guest_Voronoi_volume_A3": 8.0, "largest_move_of_the_host_A": 0.14, "guest_Bader_charge_e": -0.56, "segregation_energy_eV": -0.05}}], "lowest_form": {"segregation_energy_eV": {"r²SCAN": -0.14, "PBEsol": -0.11, "RPBE": -0.14}, "agreement": "The methods agree on the sign. In r²SCAN, PBEsol and RPBE the interface binds the guest. They span 0.03 eV, or 21% of the largest."}, "cohesion": {"method": "The cell is parted between its two materials by 13 Å of vacuum, with a dipole correction, and relaxed. The change in the work of separation is the guest's energy on the faces less that in its lowest form at the interface (Rice and Wang's measure), so a positive one strengthens it and a negative one embrittles it. This is ideal brittle parting, with no plasticity, and it matters only as far as the guest gathers there. r²SCAN relaxed 6 of the potential's forms on the faces. The two materials stay joined at the cell's second interface.", "lab_check": "This sort missed its lab check, of the sign of a guest's effect on adhesion. With the guest in the lowest form that counted on either face, r²SCAN (in some cases r²SCAN+rVV10) had the right sign in 12 of 13 cases where it lowers a measured adhesion, and in 6 of 11 where it raises one (3 of 11 before we found values on oxides' faces unsound, and stopped counting them). With the guest kept on the wire's face those were 9 of 13 and 9 of 11. Most of the measurements are loose, and a bare face can be far more reactive than a real one.", "doubts": ["Some of these results are doubtful; see the notes after them."], "with_the_guest_on_the_face_of_the_wire": {"form": "added, 1.0 Å beyond the outermost plane of the face of Rh", "r²SCAN": {"guest_to_neighbours_A": {"Rh": [1.88, 1.88, 1.88]}, "largest_move_of_the_host_A": 0.12, "guest_Bader_charge_e": -0.42, "change_in_work_function_eV": 0.12, "segregation_energy_eV": -0.79}, "change_in_work_of_separation_eV_per_guest": {"r²SCAN": -0.66, "PBEsol": -0.59, "RPBE": -0.53}, "at_this_coverage": {"r²SCAN": {"J_m2": -0.11, "percent_of_the_clean_work": -5.0}}, "agreement": "The methods agree on the sign. In r²SCAN, PBEsol and RPBE it lowers the work of separation of the interface. They span 0.13 eV, or 20% of the largest."}, "with_the_guest_on_the_face_of_the_other_material": {"form": "added, 0.3 Å beyond the outermost plane of the face of TiN", "r²SCAN": {"guest_to_neighbours_A": {"N": [1.39, 1.39, 1.39]}, "largest_move_of_the_host_A": 0.38, "guest_Bader_charge_e": 1.25, "change_in_work_function_eV": -0.56, "segregation_energy_eV": -0.2}, "change_in_work_of_separation_eV_per_guest": {"r²SCAN": -0.07, "PBEsol": -1.04, "RPBE": -0.08}, "at_this_coverage": {"r²SCAN": {"J_m2": -0.01, "percent_of_the_clean_work": -0.5}}, "agreement": "The methods agree on the sign. In r²SCAN, PBEsol and RPBE it lowers the work of this parting, which isn't the easiest. They span 0.97 eV, or 93% of the largest."}, "notes_on_the_results": {"doubts": ["In r²SCAN, on the faces, the cell without the guest is magnetic, which may be an artefact."]}}, "structure": {"about": "The lowest form at the interface, relaxed in r²SCAN, in Å, from the guest outwards. The interface is normal to z.", "cell": [[10.749, 0.0, 0.0], [-5.375, 9.309, 0.0], [-5.375, 3.103, 21.653]], "atoms": "C 0.00 0.00 0.00; Rh 1.30 0.80 1.24; Rh 0.01 1.63 -1.15; Rh 1.40 -0.83 -1.17; Rh -1.41 0.81 1.19; Rh -0.07 -1.67 1.12; Rh -1.40 -0.84 -1.17; N 0.13 1.07 2.95; Rh 2.67 -1.57 1.08; Rh -2.69 1.56 -1.13; Rh 2.74 1.50 -1.11; Rh 0.02 -0.02 -3.36; Rh 0.03 -3.17 -1.14; Rh -2.74 -1.65 1.11; Rh 0.09 3.23 1.10; N -0.67 -1.75 3.01; N 2.27 -1.08 2.98; Ti 0.61 -0.58 3.89; N -2.77 0.39 2.84; Rh -3.97 0.74 1.06; Rh -2.58 3.15 1.06; Rh 2.78 2.99 1.04; Rh 4.03 0.72 1.10; Rh -1.33 2.30 -3.32; Rh -4.02 -0.80 -1.14; Rh -2.64 -3.14 -1.12; Rh 1.38 2.30 -3.31; Rh -2.67 -0.02 -3.32; Rh -1.31 3.90 -1.12; Rh 1.37 -3.91 1.03; Rh 1.41 3.88 -1.11; Rh 2.72 -0.02 -3.31; Rh -1.31 -2.36 -3.32; Rh 4.06 -0.81 -1.12; Rh 2.71 -3.13 -1.13; Rh 1.37 -2.36 -3.33; Rh -1.30 -4.01 1.05; Ti -1.53 1.53 3.92; N 3.06 1.82 2.85; Ti 1.38 2.30 3.84; Ti -2.36 -1.30 3.92; N -1.98 3.21 2.97; N 0.93 3.99 2.88; N 1.37 -3.92 3.01; N -3.58 -2.47 2.85; Ti -0.28 -3.42 3.91; Ti 3.50 0.15 3.90; N -1.12 -0.10 5.24; Ti 2.64 -2.74 3.90; N 1.80 0.62 5.21; Rh -5.33 1.50 -1.12; Rh -3.99 3.86 -1.14; Rh 5.37 -1.51 1.09; Rh 4.08 -3.81 1.06; Rh -4.01 2.30 -3.32; Rh -1.32 0.74 -5.52; Rh 1.38 0.74 -5.50; Rh 4.06 2.29 -3.33; Rh 0.03 -1.59 -5.52; Rh 4.06 -2.36 -3.31; Rh 0.03 -4.70 -3.33; N 0.97 -2.24 5.26; Ti -0.73 4.40 3.86; N -0.27 2.77 5.21; Ti -4.41 0.86 3.91; N 4.28 -3.23 2.97; Rh -5.27 3.02 1.06; N -4.85 2.53 2.96; Rh 0.03 3.08 -5.50; N -1.94 -2.95 5.24; Rh -2.66 -1.58 -5.52; N -5.64 -0.35 2.84; Rh 5.40 -0.03 -3.32; Rh 5.42 -3.10 -1.12; Rh 2.72 -1.59 -5.51; Rh 2.72 -4.68 -3.32; N -3.18 2.04 5.24; Ti -3.61 3.71 3.89; Ti 0.15 1.10 6.42; N -4.00 -0.81 5.23; N 3.87 -1.53 5.24; Ti -0.69 -1.74 6.44; Rh -2.66 3.07 -5.50; Rh -4.01 0.74 -5.52; Rh 2.72 3.08 -5.50; Rh -1.31 -3.91 -5.50; Rh 4.06 0.74 -5.51; Ti 2.23 -1.03 6.43; Rh 1.38 -3.91 -5.51; Ti 5.51 -2.00 3.91; Ti -2.78 0.38 6.46; Ti 3.02 1.82 6.41; Ti -1.93 3.22 6.43; N -2.34 4.91 5.26; Ti 0.96 3.95 6.41; N 0.55 -0.56 7.63; Rh -6.66 3.82 -1.14; Ti -3.58 -2.46 6.46; Rh 0.04 1.51 -7.68; Rh -1.30 -0.80 -7.70; Rh 1.42 -0.80 -7.69; Rh 6.75 -2.36 -3.31; Rh 5.41 -1.59 -5.51; Rh 4.06 -3.91 -5.51; Rh 5.41 -4.69 -3.32; Rh 6.81 -3.91 1.09; N -1.51 1.58 7.64; N 1.38 2.29 7.63; N -6.06 1.33 5.22; N -2.35 -1.29 7.67; Ti -6.50 3.05 3.85; Rh -5.34 3.07 -5.51; Rh -2.67 1.49 -7.70; Rh 2.72 1.52 -7.68; Rh 0.04 -3.10 -7.71; N -0.28 -3.43 7.60; Ti 4.30 -3.21 6.43; N 3.44 0.15 7.64; Ti -4.85 2.51 6.43; N 2.62 -2.72 7.60; N -5.25 4.20 5.25; Ti -5.64 -0.35 6.46; N 5.93 -3.67 5.23; Rh 4.09 -0.81 -7.70; Rh 2.75 -3.16 -7.71; N -0.68 4.43 7.62; N -6.90 4.74 2.97; N -4.41 0.85 7.67; Ti -1.09 -0.05 8.95; Ti 1.78 0.62 8.95; N -3.59 3.72 7.60; Ti 0.99 -2.23 8.96; Ti -4.00 5.39 6.43; Ti -0.27 2.78 8.95; N -5.23 -2.00 7.67; Rh 5.39 1.53 -7.70; Rh 6.75 -3.91 -5.51; Rh 1.34 -5.48 -7.70; Ti -1.90 -2.92 9.00; Ti -3.22 2.06 9.00; Rh 0.13 -0.07 -9.86; Rh 8.09 -4.69 -3.31; Rh 5.41 -3.15 -7.70; Ti 3.87 -1.58 9.00; Ti -4.00 -0.81 9.09; N -0.64 -1.73 9.89; N 0.15 1.10 10.02; Rh -1.32 2.20 -9.86; Rh 1.38 2.29 -9.83; N 2.22 -1.05 9.89; Rh -2.63 -0.10 -9.89; Rh 1.49 -2.37 -9.86; Rh 2.81 0.00 -9.86; Rh 6.75 -0.81 -7.68; N -8.14 3.48 5.20; Rh 4.05 -5.50 -7.68; Rh -1.26 -2.33 -9.94; N -2.74 0.43 10.01; N -6.49 3.00 7.62; Ti -2.34 4.89 8.96; Ti -6.92 4.69 6.43; Ti 0.59 5.60 8.95; N -1.94 3.23 9.89; Ti -8.59 5.19 3.90; N 0.96 3.95 10.02; Rh -0.02 -4.59 -9.86; N -3.55 -2.53 10.01; Rh 4.04 2.39 -9.86; Ti -6.11 1.32 8.95; Rh -4.06 2.32 -9.94; Rh 4.07 -2.43 -9.94; Ti -5.26 4.22 8.96; Rh 2.66 -4.79 -9.86; Rh 5.45 0.02 -9.89; N -4.88 2.56 9.89; N -5.71 -0.34 10.01; Rh 8.08 -3.11 -7.70; Rh 6.74 -5.47 -7.68; N -1.10 6.05 9.89; N -4.00 5.39 9.84; Rh 6.68 -2.35 -9.89; Rh 5.33 -4.76 -9.86; N -8.55 5.15 7.64; Ti -8.13 3.47 8.95; N -7.72 1.82 10.02; N -6.90 4.70 9.89; Rh 9.41 -5.43 -7.69; Rh 8.02 -4.63 -9.86"}, "run_times": ["relaxations with the learned potential PET-MAD, which propose the guest's sites, 3 runs (108 to 187 atoms): 63 to 583 s each on 16 vCPUs (AMD EPYC, Intel Xeon).", "r²SCAN relaxation, 3 runs (108 to 109 atoms): 135 to 249 s each on 8 vCPUs (AMD EPYC).", "r²SCAN single point, with a search for lower electronic states, in the DFT code, 7 runs (108 to 188 atoms): 35 to 181 s each on one H200.", "r²SCAN single point, with a search for lower electronic states, in the DFT code, 7 runs (108 to 188 atoms): 438 to 1,882 s each on 16 vCPUs (AMD EPYC, Intel Xeon).", "PBEsol stresses of the perfect crystal, for its lattice, in the DFT code (1 atoms): 6 s on 16 vCPUs (AMD EPYC).", "PBEsol single point, with a search for lower electronic states, in the DFT code, 7 runs (109 to 188 atoms): 21 to 75 s each on one H200.", "PBEsol single point, with a search for lower electronic states, in the DFT code (108 atoms): 25 s on one H100.", "RPBE stresses of the perfect crystal, for its lattice, in the DFT code (1 atoms): 5 s on 16 vCPUs (AMD EPYC).", "RPBE single point, with a search for lower electronic states, in the DFT code, 8 runs (108 to 188 atoms): 24 to 78 s each on one H200.", "r²SCAN relaxation, 10 runs (187 to 188 atoms): 14 to 31 s each on one H200.", "r²SCAN relaxation, 8 runs (187 to 188 atoms): 300 to 422 s each on 16 vCPUs (AMD EPYC).", "r²SCAN single point, with a search for lower electronic states, in the DFT code, in which at least one calculation stopped for want of memory (188 atoms): 2,602 s on 16 vCPUs (AMD EPYC)."]}